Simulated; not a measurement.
{"formula": "Zr2GaC", "space_group": "P6_3/mmc", "property": "plasma frequency and Fermi velocity", "method": {"name": "r²SCAN", "program": "The DFT code and BoltzTraP2 26.3.1", "known_error": "In our tests on 28 metals, its plasma frequencies missed the measured ones by 13% in the median and were mostly too high, most of all in the magnets Fe and FeSn, at 1.7 and 2.6 times the measured."}, "notes": ["BoltzTraP2 interpolated the bands from 1960 irreducible k-points. The sums over the Fermi surface are at 300 K, without spin–orbit coupling. The plasma frequency is Drude's, unscreened. All electrons are taken to have one mean free path λ, which isn't calculated. Correlations that make electrons heavier are left out."], "structure": {"cell": {"a": 3.332, "c": 14.15}, "sites": [["Zr", "4f", "1/3", "2/3", 0.5894], ["Ga", "2c", "1/3", "2/3", 0.25], ["C", "2a", 0, 0, 0]], "relaxed_in": "r²SCAN", "starting_structure": "a calculated one, made by putting other elements into a structure from the Materials Project or the Crystallography Open Database and relaxing it with the learned potential PET-OMat"}, "values": {"plasma_frequency_eV": 3.92, "rms_fermi_velocity_1e5_m_per_s": 5.74, "resistivity_times_mean_free_path_1e-16_ohm_m2": 19.1, "lowest_plasma_frequency_eV": 1.85, "highest_plasma_frequency_eV": 4.62, "resistivity_times_mean_free_path_along_best_axis_1e-16_ohm_m2": 14.1, "resistivity_times_mean_free_path_along_worst_axis_1e-16_ohm_m2": 65.3}, "ground_state": {"method": "r²SCAN", "program": "dft", "energy_above_hull_meV_per_atom": 38, "magnetic_order": "none"}, "notes_on_the_results": {"notes": ["The plasma frequency is 4.62 eV in the ab plane and 1.85 along c, with a root mean square of 3.92. On their own k-mesh, these sums have 0.30 states per eV and atom at the Fermi level.", "The resistivity times λ is 14.1 × 10⁻¹⁶ Ω m² in the ab plane and 65.3 along c, with a harmonic mean of 19.1."]}, "run_times": {"this_property": ["r²SCAN single point with band energies, 2 runs (8 atoms, 432 k-points): 14 s (bands at 72 k-points) and 14 s (bands at 132 k-points) on 4 vCPUs (AMD EPYC).", "r²SCAN single point with band energies, 7 runs (8 atoms, 432 k-points): from 10 s (bands at 320 k-points) to 30 s (bands at 1,960 k-points) on 16 vCPUs (AMD EPYC), summing to 1.8 min.", "BoltzTraP2, band interpolation and Boltzmann transport, 5 runs (8 atoms, 5 bands): from 7 s (320 irreducible k-points) to 38 s (1,960 irreducible k-points) on 4 vCPUs (AMD EPYC), summing to 74 s.", "Together these used 36 vCPU-minutes."]}}